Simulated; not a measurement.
{"formula": "TaCoNi4", "space_group": "P6/mmm", "property": "magnetic ground state among collinear orders", "method": {"name": "r²SCAN", "program": "dft", "known_error": "On metals of V to Ni other than oxides and halides in our tests, it told rightly whether a magnet has a net moment or is an antiferromagnet in 82 of 96, made strong magnets' net moments 14% too large on average, and gave moments to 13 of 22 that have no magnetic order. Its competing phases and elements may have used any of our builds. Put on one zero, their energies agreed within 0.13 meV per atom in nine of ten, but about one magnetic run in fifty ended in another state."}, "notes": ["The moments are spins alone, and a site's is that within a sphere whose radius is about 0.4 of its atom's shortest bond.", "The values with spin–orbit coupling rest on a further run, with no atom moved and the spins started along c. All the others leave it out.", "Moments that are too large can reverse the polarisation's sign, as they do in iron.", "r²SCAN puts the magnetic metals Cr, Fe and Co too low in energy beside many of their compounds, so one that has been made can seem unstable, most of all where that element is among its competing phases.", "In our tests r²SCAN made most magnetic metals' net moments too large, a few by over half. A weak moment can be several times too large, and even a large one may not be real."], "caution": "Some of these results are doubtful; see the notes after them.", "structure": {"cell": {"a": 4.008, "c": 4.965}, "sites": [["Ta", "1a", 0, 0, 0], ["Co", "1b", 0, 0, 0.5], ["Ni", "4h", "1/3", "2/3", 0.263]], "relaxed_in": "r²SCAN", "starting_structure": "a calculated one from the Alexandria database"}, "values": {"magnetic_order": "ferromagnetic", "kind_of_order_is_decided_in_this_method": false, "net_moment_μB_per_formula_unit": 1.22, "magnetisation_T": 0.21, "site_moments_μB": {"Ta": -0.16, "Co": 1.21, "Ni": 0.13}, "spin_polarisation_at_fermi_level_percent": -21, "with_spin_orbit": {"sizes_of_spin_moments_μB": {"Ta": 0.16, "Co": 1.22}, "net_spin_moment_μB_per_formula_unit": 1.27}, "without_it_on_the_same_k_points": {"sizes_of_spin_moments_μB": {"Ta": 0.16, "Co": 1.22}, "net_spin_moment_μB_per_formula_unit": 1.26}, "list_of_orders": [{"order": "parallel spins", "energy_meV_per_magnetic_atom": 0}, {"order": "spins opposed in none of the Co–Co pairs at 4.01 Å, half at 4.97 Å and none at 6.94 Å", "energy_meV_per_magnetic_atom": 0.7}, {"order": "spins opposed in none of the Co–Co pairs at 4.01 Å, all at 4.97 Å and none at 6.94 Å", "energy_meV_per_magnetic_atom": 19.3}, {"order": "spins opposed in 2/3 of the Co–Co pairs at 4.01 Å, none at 4.97 Å and 1/3 at 6.94 Å", "energy_meV_per_magnetic_atom": 51}]}, "ground_state": {"method": "r²SCAN", "program": "dft", "energy_above_hull_meV_per_atom": 139}, "notes_on_the_results": {"notes": ["By their coarse meshes of k-points, the list's energies can be several meV off.", "The polarisation is averaged over about 0.1 eV, and is negative since it favours the minority spin.", "The magnetic order is undecided, since the lowest states are too close to rank with confidence. One of them has opposed spins and no net moment, and the values are for another.", "No state is clearly lower than this one, of those found from eight collinear starts. The list's distances and energies, per Co, are from rougher runs with fewer k-points, on the structure relaxed from parallel spins. With the two compared states relaxed and with the full k-points, the best other state lies 0.3 meV per Co lower. That is so slight that parallel spins are shown by convention. The best other state turns over less often than the simplest orders do, as with two layers up and two down, or unevenly, as with one spin in four. Against parallel spins, the lowest of the simplest lies at +18.5 meV per Co with the full k-points. The list leaves out further states, from +60 up."]}}